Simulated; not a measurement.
{"formula": "TaPt8Ga2", "space_group": "C2/m", "property": "electric field gradients and quadrupole couplings", "method": {"name": "r²SCAN", "program": "dft", "known_error": "These runs use's own PAW data, which differ from the ground state's."}, "notes": ["The gradients are for atoms at rest. Vzz is the tensor's principal value of largest size. A coupling is the size of eQVzz/h, for the isotope's tabulated quadrupole moment Q (Stone, IAEA, INDC(NDS)-0833, 2021). A site's number counts its element's sites in the structure's order.", "Spin–orbit coupling is left out, which can move the gradients at and beside Ta and Pt. In our tests it moved some heavy elements' by next to nothing, and Bi's in Bi₂Se₃ by over half."], "caution": "Some of these results are doubtful; see the notes after them.", "structure": {"cell": {"a": 14.097, "b": 4.023, "c": 6.376, "beta": 111.24}, "sites": [["Ta", "2a", 0, 0, 0], ["Pt", "4i", 0.1082, 0, 0.457], ["Pt", "4i", 0.1787, 0, 0.9329], ["Pt", "4i", 0.3555, 0, 0.802], ["Pt", "4i", 0.4605, 0, 0.2715], ["Ga", "4i", 0.2881, 0, 0.3473]], "relaxed_in": "r²SCAN", "starting_structure": "a calculated one from the Alexandria database"}, "values": {"sites": {"Ta": {"Vzz_1e21_V_per_m2": -7.22, "asymmetry": 0.87, "isotope": "181Ta", "quadrupole_coupling_size_MHz": 554, "highest_NQR_line_MHz": 109}, "Pt1": {"Vzz_1e21_V_per_m2": 10.6, "asymmetry": 0.61, "Vzz_axis": "at 56° to its shortest bond (to Ga)"}, "Pt2": {"Vzz_1e21_V_per_m2": 5.53, "asymmetry": 0.81, "Vzz_axis": "at 74° to its shortest bond (to Ga)"}, "Pt3": {"Vzz_1e21_V_per_m2": -16.8, "asymmetry": 0.89, "Vzz_axis": "at 36° to its shortest bond (to Ga)"}, "Pt4": {"Vzz_1e21_V_per_m2": -5.9, "asymmetry": 0.43, "Vzz_axis": "at 48° to its shortest bond (to Ga)"}, "Ga": {"Vzz_1e21_V_per_m2": 5.0, "asymmetry": 0.61, "isotope": "69Ga", "quadrupole_coupling_size_MHz": 20.7, "highest_NQR_line_MHz": 11.0}}}, "ground_state": {"method": "r²SCAN", "program": "dft", "energy_above_hull_meV_per_atom": 75, "magnetic_order": "none"}, "notes_on_the_results": {"notes": ["By Löwdin's projections in the DFT code, Pt1's d orbitals hold 9.03 electrons, and dxy + dx²−y² − (dxz + dyz)/2 − dz² is −0.03, with z along the axis of Vzz; Pt3's d orbitals hold 9.00 electrons, and dxy + dx²−y² − (dxz + dyz)/2 − dz² is −0.04, with z along the axis of Vzz; Pt4's d orbitals hold 8.96 electrons, and dxy + dx²−y² − (dxz + dyz)/2 − dz² is −0.03, with z along the axis of Vzz. These counts move charge from anions to cations, so they compare only between sites with like neighbours, and to about 0.03 electron. A positive imbalance makes Vzz more positive, but uneven p orbitals, which aren't counted, often outweigh it.", "The gradient at Pt1, Pt2, Pt3 and Pt4 is what is left of large parts that cancel.", "At Ta and Ga, a coarser mesh of k-points may change the gradient by up to a quarter, or by 0.04 × 10²¹ V/m² where it is small.", "We haven't compared a gradient at Pt1, Pt2, Pt3 and Pt4 with measurement, so the known error doesn't cover it.", "Where the asymmetry is near 1, Vzz's sign and axis say little."]}, "run_times": {"this_property": ["r²SCAN single point with electric field gradients (11 atoms, 1,250 k-points): 49 s on 16 vCPUs (Intel Xeon).", "r²SCAN single point with electric field gradients on a coarser k-mesh as a check (11 atoms, 540 k-points): 2.2 min on 4 vCPUs (Intel Xeon).", "r²SCAN single point (11 atoms, 540 k-points): 12 s on 16 vCPUs (AMD EPYC).", "Together these used 25 vCPU-minutes."]}}